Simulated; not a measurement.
{"formula": "BaEr2Si3O10", "space_group": "P2_1/m", "property": "Bader charges", "method": {"name": "r²SCAN, with Bader's analysis of the density", "program": "our DFT code", "known_error": "In our tests on ten compounds of lanthanides with 4f in the core, our DFT code's charge on the lanthanide was 0.03 to 0.08 e higher than VASP's, and no other element's differed by more."}, "notes": ["Sites are numbered by element in the order of the structure's list, and are given only where an element's atoms differ by 0.05 e or more.", "A Bader charge is not an oxidation state: in a salt it's usually smaller, and in an alloy it also counts how the atoms share the space.", "Our own script averages the atoms' charges, and gives any maximum of the density on a bond between two like atoms of a non-metal or metalloid to those atoms.", "The remaining notes are on the crystal's structure and ground state.", "Er is calculated as trivalent, with its 4f electrons held in the core, so their moment and levels are left out. Its PAW file is pslibrary's, regenerated with an added f projector that was set by agreement with VASP.", "The gap in r²SCAN is usually too narrow, but the 4f levels that are left out, above all Pr's and Tb's, can really lie inside a wide gap, and make the real one narrower still."], "values": {"mean_charges_e": {"Ba": 1.67, "Er": 2.27, "Si": 3.32, "O": -1.62}, "charges_of_unlike_sites_e": {"O1": -1.59, "O2": -1.59, "O3": -1.59, "O4": -1.59, "O5": -1.59, "O6": -1.71}, "mean_basin_volumes_Å3": {"Ba": 24.8, "Er": 12.9, "Si": 2.8, "O": 15.4}}, "structure": {"cell": {"a": 5.376, "b": 12.154, "c": 6.822, "beta": 106.68}, "sites": [["Ba", "2e", 0.2396, 0.25, 0.4812], ["Er", "4f", 0.1549, 0.5999, 0.1823], ["Si", "2e", 0.4196, 0.25, 0.0119], ["Si", "4f", 0.3048, 0.5599, 0.7131], ["O", "2e", 0.1241, 0.25, 0.8637], ["O", "2e", 0.634, 0.25, 0.8881], ["O", "4f", 0.1034, 0.5488, 0.8528], ["O", "4f", 0.1612, 0.6207, 0.5008], ["O", "4f", 0.438, 0.056, 0.6924], ["O", "4f", 0.4519, 0.1426, 0.162]], "relaxed_in": "r²SCAN", "starting_structure": "a measured one from the Crystallography Open Database"}, "ground_state": {"method": "r²SCAN", "program": "our DFT code", "energy_above_hull_meV_per_atom": 0, "magnetic_order_without_4f_moments": "none"}, "run_times": {"this_property": ["Our DFT code, r²SCAN single point with Bader charges (32 atoms, 105 k-points): 27 s on 16 vCPUs (AMD EPYC)."]}}